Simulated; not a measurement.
{"formula": "Hf3Ge2P", "space_group": "Immm", "property": "plasma frequency and Fermi velocity", "method": {"name": "r²SCAN", "program": "The DFT code and BoltzTraP2 26.3.1", "known_error": "In our tests on 28 metals, its plasma frequencies missed the measured ones by 13% in the median and were mostly too high, most of all in the magnets Fe and FeSn, at 1.7 and 2.6 times the measured."}, "notes": ["BoltzTraP2 interpolated the bands from 711 irreducible k-points. The sums over the Fermi surface are at 300 K, without spin–orbit coupling. The plasma frequency is Drude's, unscreened. All electrons are taken to have one mean free path λ, which isn't calculated. Correlations that make electrons heavier are left out."], "values": {"plasma_frequency_eV": 4.26, "rms_fermi_velocity_1e5_m_per_s": 6.34, "resistivity_times_mean_free_path_1e-16_ohm_m2": 18.1, "lowest_plasma_frequency_eV": 3.88, "highest_plasma_frequency_eV": 4.69, "resistivity_times_mean_free_path_along_best_axis_1e-16_ohm_m2": 16.3, "resistivity_times_mean_free_path_along_worst_axis_1e-16_ohm_m2": 20.9}, "structure": {"cell": {"a": 3.78, "b": 5.351, "c": 11.367}, "sites": [["Hf", "2a", 0, 0, 0], ["Hf", "4i", 0, 0, 0.3394], ["Ge", "4j", 0.5, 0, 0.1685], ["P", "2d", 0.5, 0, 0.5]], "relaxed_in": "r²SCAN", "starting_structure": "a calculated one from the Alexandria database"}, "ground_state": {"method": "r²SCAN", "program": "dft", "energy_above_hull_meV_per_atom": 16, "magnetic_order": "none"}, "notes_on_the_results": {"notes": ["The plasma frequency is 4.69 eV along b, 4.17 along a and 3.88 along c, with a root mean square of 4.26. On their own k-mesh, these sums have 0.33 states per eV and atom at the Fermi level.", "The resistivity times λ is 16.3 × 10⁻¹⁶ Ω m² along b, 17.7 along a and 20.9 along c, with a harmonic mean of 18.1."]}, "run_times": {"this_property": ["r²SCAN single point with band energies (6 atoms, 432 k-points, bands at 110 k-points): 16 s on 4 vCPUs (AMD EPYC).", "r²SCAN single point with band energies, 4 runs (6 atoms, 432 k-points): from 7 s (bands at 320 k-points) to 16 s (bands at 711 k-points) on 16 vCPUs (AMD EPYC), summing to 43 s.", "BoltzTraP2, band interpolation and Boltzmann transport, 3 runs (6 atoms, 6 bands): from 10 s (110 irreducible k-points) to 13 s (711 irreducible k-points) on 4 vCPUs (AMD EPYC), summing to 33 s.", "Together these used 15 vCPU-minutes."]}}